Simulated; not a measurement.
{"material": "amorphous SiO₂/largely crystalline HfO₂ with an oxide layer of 75% Ca and 25% In", "family": "dipole layers between amorphous silica and largely crystalline hafnia", "design": {"dopant": "In", "codopant": "Ca", "share": 75}, "added_cations_1e14_per_cm2": {"Ca": 5.44, "In": 1.81}, "method": "Learned potentials made this structure. NEP89 quenched the two films, and PET-MAD relaxed them, and then, with every mass set to 25 u, melted the middle of the stack at 5000 K, held it at 3200 K for 4.5 ps, cooled it to 1400 K in 9 ps and then to 100 K, and relaxed it. r²SCAN at 500 eV (PAW, Γ point, dipole correction) then relaxed it for up to 12 steps, towards 0.12 eV/Å. Atoms tagged 0 stayed where the potentials put them, and those tagged 2 moved as one body. The undoped stacks' and crystalline oxides' values were calculated beforehand in the DFT code, with the same PAW files. A threshold shift is the vacuum step of a blank, which is the same stack with a layer of HfO₂, less this stack's.", "check_against_measurements": "This method missed its check: for six elements, differences between mean shifts were 0.32 V off, where 0.25 was allowed and predicting no change gives 0.44. That supports a large change's direction, and not its size. The other quantities are unchecked. No measured shift was compared for Ca. No measured shift was compared for In.", "limits": "There is no silicon channel, gate metal or fixed charge, and the layer was put at the interface by hand. The potentials have no explicit long-range electrostatics. PET-MAD's energies favour large dipoles more than r²SCAN's do, so it probably exaggerates differences between layers. The slab's free faces can set its gap. The melt's height is fixed by an assumed volume for each oxide, which the added thickness mostly repeats.", "note": "This is one small glass. Its step scatters from glass to glass by 0.6 to 1.2 V, depending on the layer, so only the mean of many is a prediction. A state's shares are as the DFT code divides it among the atoms, and another division would give other shares.", "zero_of_the_shifts": "The blank only adds HfO₂ to HfO₂, which should shift nothing, yet its vacuum step lies 0.26 ± 0.05 V from that of the stack with no layer, for an unknown cause. So the zero of these shifts is unsure by about that much, and those from the blank were mostly more negative than the measured ones.", "threshold_shift_of_all_cells_V": {"mean": -0.703, "standard_error": 0.071, "cells": 127, "mean_from_the_stack_with_no_layer": -0.442}, "r2SCAN": {"vacuum_step_hafnia_less_silica_eV": -2.088, "slab_gap_eV": 3.938, "highest_filled_state_shares": {"Si": 0.02, "O": 0.96, "Hf": 0.01, "Ca": 0.0, "In": 0.0}, "lowest_empty_state_shares": {"Si": 0.04, "O": 0.52, "Hf": 0.2, "Ca": 0.04, "In": 0.2}, "threshold_shift_V": 0.483, "largest_force_left_eV_per_angstrom": 0.239, "dopants": {"Ca": {"effective_coordination_number": 5.21, "oxygen_bond_angstrom": 2.379, "share_of_its_oxygens_on_Si": 0.5, "share_of_its_oxygens_on_Hf": 0.64}, "In": {"effective_coordination_number": 4.04, "oxygen_bond_angstrom": 2.082, "share_of_its_oxygens_on_Si": 0.88, "share_of_its_oxygens_on_Hf": 0.12}}, "Si_O_Si_bridges": 39, "oxygens_on_one_Si": 19, "O_O_bonds": 0}, "structure_from_the_learned_potentials": {"cell_angstrom": [10.5, 10.5, 29.0], "elements": "Si Si O O Si O O Si O Si Si Si O O O O Si Si O O O O Si O O O O O Si O Si O O O O O Si O Si O Si O O O O O O O O O Si O Si Si Si Si O Si O O O O O Si Si O O O O O O Si O Hf O Hf O O O O O O O O O Hf O Hf Hf O O O O O O Hf Hf O Hf Hf O O O O O O Hf Hf O Hf Hf Hf O O Hf O Hf O O Hf O Hf O O Hf Hf O Hf O O O O O O Hf O O O O Hf O Hf O O O O O Ca Ca Ca O Ca O O Ca Ca O In In O O", "tags": "01100001000110100010110101011010010101101011100000010111000111101101010122212111112121121221121211112112222111212221222222221211222111221122111111111111111111111", "positions_angstrom": [[4.136, 7.156, 6.481], [4.974, 2.053, 16.171], [6.283, 3.766, 13.427], [8.192, 3.64, 8.8], [0.783, 10.255, 6.133], [3.46, 0.611, 9.165], [5.888, 6.121, 8.7], [2.98, 5.706, 14.838], [10.328, 5.417, 8.078], [1.398, 2.364, 6.627], [1.23, 7.497, 6.052], [3.776, 6.532, 11.985], [7.53, 7.403, 11.283], [1.045, 3.868, 6.203], [2.651, 2.928, 10.241], [9.166, 0.664, 8.998], [3.33, 0.616, 7.558], [4.938, 7.411, 9.097], [2.983, 5.565, 13.208], [4.761, 0.127, 7.019], [5.125, 3.259, 11.02], [6.313, 8.94, 13.013], [5.347, 4.935, 7.678], [3.124, 0.933, 11.867], [4.253, 4.158, 8.587], [4.408, 2.21, 17.771], [7.31, 9.97, 7.234], [7.489, 6.709, 13.914], [8.966, 8.124, 10.944], [4.71, 5.647, 6.362], [8.749, 3.685, 10.303], [0.608, 2.029, 8.008], [0.932, 1.259, 5.498], [1.098, 0.727, 10.207], [3.703, 7.352, 8.04], [3.556, 5.362, 10.832], [5.804, 9.42, 7.303], [6.203, 1.261, 12.416], [6.673, 7.378, 12.68], [8.168, 1.87, 6.853], [10.466, 1.527, 9.404], [9.794, 10.191, 6.73], [2.898, 7.918, 12.387], [6.069, 3.368, 16.221], [0.28, 5.047, 12.809], [0.265, 6.257, 5.609], [1.03, 7.616, 7.682], [5.348, 8.243, 6.234], [2.071, 10.156, 7.152], [5.714, 8.797, 8.806], [7.937, 3.423, 7.226], [10.076, 2.765, 10.356], [8.584, 0.428, 7.477], [2.61, 1.299, 10.409], [3.922, 3.956, 10.175], [10.448, 5.861, 11.464], [6.418, 3.913, 7.049], [10.377, 4.962, 6.516], [2.784, 7.264, 5.624], [8.879, 9.675, 11.286], [0.976, 6.2, 10.218], [5.311, 6.48, 12.691], [3.862, 2.033, 15.082], [0.256, 6.779, 8.847], [6.285, 2.865, 12.096], [4.5, 7.599, 10.635], [2.973, 2.084, 6.928], [9.536, 7.735, 9.445], [0.846, 8.879, 5.282], [9.159, 5.169, 10.768], [8.918, 4.305, 6.271], [10.464, 0.428, 14.574], [3.597, 0.26, 23.654], [10.217, 7.257, 22.19], [6.083, 2.008, 21.89], [9.15, 5.599, 19.459], [6.081, 5.507, 21.898], [10.265, 5.571, 17.823], [0.172, 2.022, 14.407], [4.811, 5.561, 18.111], [4.815, 7.258, 20.093], [9.805, 8.905, 17.863], [0.832, 9.006, 21.898], [2.466, 7.187, 15.326], [0.829, 5.508, 21.904], [10.277, 5.168, 14.741], [4.847, 3.696, 20.045], [2.304, 2.008, 23.282], [6.028, 0.115, 18.33], [8.846, 3.756, 23.659], [8.806, 2.013, 21.695], [7.6, 7.134, 19.449], [9.997, 0.238, 19.956], [3.559, 2.015, 21.698], [6.798, 6.56, 16.473], [10.217, 3.757, 22.187], [3.333, 2.168, 19.539], [7.705, 3.06, 11.333], [6.446, 5.164, 14.892], [8.665, 1.851, 19.582], [6.082, 9.006, 21.895], [6.028, 0.802, 16.356], [10.261, 7.108, 15.02], [3.558, 9.005, 21.702], [3.595, 3.757, 23.657], [8.804, 5.506, 21.702], [2.303, 5.506, 23.287], [3.41, 8.814, 19.544], [7.569, 4.668, 18.687], [8.67, 8.871, 19.505], [2.303, 9.006, 23.285], [0.459, 0.135, 17.997], [8.846, 0.26, 23.649], [8.844, 7.257, 23.66], [7.552, 9.006, 23.283], [10.035, 7.342, 20.126], [10.22, 0.258, 22.182], [6.404, 3.756, 23.708], [3.554, 5.506, 21.7], [7.554, 2.008, 23.279], [3.594, 7.256, 23.655], [4.97, 0.258, 22.184], [6.407, 0.259, 23.708], [1.154, 3.756, 23.714], [3.507, 5.558, 19.64], [7.552, 5.506, 23.285], [1.703, 4.681, 15.347], [5.929, 3.832, 18.277], [1.157, 0.258, 23.708], [1.154, 7.259, 23.718], [6.404, 7.258, 23.711], [2.361, 3.972, 19.371], [0.735, 10.0, 13.503], [4.479, 0.309, 19.882], [4.966, 3.757, 22.183], [8.806, 9.003, 21.7], [9.814, 3.658, 19.994], [2.371, 7.058, 19.19], [0.832, 2.009, 21.895], [4.967, 7.255, 22.184], [4.477, 5.352, 15.308], [6.074, 7.269, 18.165], [6.909, 2.067, 18.611], [0.484, 10.463, 16.037], [7.463, 0.048, 19.799], [4.77, 8.899, 18.081], [1.994, 9.451, 18.377], [4.417, 9.636, 11.836], [1.052, 7.427, 17.346], [2.318, 2.425, 13.6], [8.785, 0.124, 14.55], [8.198, 2.171, 15.867], [9.565, 1.809, 17.767], [1.729, 1.589, 18.639], [8.33, 8.201, 15.811], [0.709, 3.539, 17.936], [8.539, 4.373, 15.233], [1.329, 8.08, 13.751], [7.734, 10.474, 12.737], [10.056, 7.384, 11.989], [7.226, 9.051, 17.772]]}, "structure_after_r2SCAN": {"cell_angstrom": [10.5, 10.5, 29.0], "elements": "Si Si O O Si O O Si O Si Si Si O O O O Si Si O O O O Si O O O O O Si O Si O O O O O Si O Si O Si O O O O O O O O O Si O Si Si Si Si O Si O O O O O Si Si O O O O O O Si O Hf O Hf O O O O O O O O O Hf O Hf Hf O O O O O O Hf Hf O Hf Hf O O O O O O Hf Hf O Hf Hf Hf O O Hf O Hf O O Hf O Hf O O Hf Hf O Hf O O O O O O Hf O O O O Hf O Hf O O O O O Ca Ca Ca O Ca O O Ca Ca O In In O O", "tags": "01100001000110100010110101011010010101101011100000010111000111101101010122212111112121121221121211112112222111212221222222221211222111221122111111111111111111111", "positions_angstrom": [[4.136, 7.156, 6.481], [5.211, 1.857, 15.718], [6.275, 3.607, 13.186], [8.192, 3.64, 8.8], [0.783, 10.255, 6.133], [3.46, 0.611, 9.165], [5.888, 6.121, 8.7], [3.075, 5.509, 14.704], [10.328, 5.417, 8.078], [1.398, 2.364, 6.627], [1.23, 7.497, 6.052], [3.837, 6.424, 11.927], [7.462, 7.402, 11.045], [1.045, 3.868, 6.203], [2.62, 2.892, 10.276], [9.166, 0.664, 8.998], [3.33, 0.616, 7.558], [4.938, 7.411, 9.097], [3.131, 5.323, 13.086], [4.761, 0.127, 7.019], [5.138, 3.125, 10.846], [6.448, 8.797, 13.039], [5.347, 4.935, 7.678], [3.142, 0.894, 11.857], [4.253, 4.158, 8.587], [4.862, 1.896, 17.412], [7.31, 9.97, 7.234], [7.66, 6.511, 13.575], [8.923, 8.114, 10.814], [4.71, 5.647, 6.362], [8.764, 3.588, 10.296], [0.608, 2.029, 8.008], [0.932, 1.259, 5.498], [1.102, 0.668, 10.191], [3.703, 7.352, 8.04], [3.589, 5.32, 10.739], [5.804, 9.42, 7.303], [6.11, 1.072, 12.263], [6.738, 7.276, 12.494], [8.168, 1.87, 6.853], [10.488, 1.491, 9.393], [9.794, 10.191, 6.73], [2.952, 7.755, 12.408], [6.266, 3.187, 15.816], [0.395, 5.187, 12.873], [0.265, 6.257, 5.609], [1.03, 7.616, 7.682], [5.348, 8.243, 6.234], [2.071, 10.156, 7.152], [5.714, 8.797, 8.806], [7.937, 3.423, 7.226], [10.138, 2.75, 10.336], [8.584, 0.428, 7.477], [2.606, 1.248, 10.41], [3.904, 3.89, 10.128], [10.393, 5.835, 11.496], [6.418, 3.913, 7.049], [10.377, 4.962, 6.516], [2.784, 7.264, 5.624], [8.839, 9.662, 11.134], [0.912, 6.18, 10.238], [5.389, 6.357, 12.629], [3.954, 1.984, 14.812], [0.256, 6.779, 8.847], [6.266, 2.663, 11.902], [4.538, 7.568, 10.652], [2.973, 2.084, 6.928], [9.518, 7.726, 9.349], [0.846, 8.879, 5.282], [9.106, 5.044, 10.901], [8.918, 4.305, 6.271], [10.666, 0.264, 14.216], [3.991, 0.021, 23.15], [10.611, 7.018, 21.686], [6.477, 1.769, 21.386], [9.505, 5.307, 18.993], [6.475, 5.268, 21.393], [10.405, 5.241, 17.147], [0.316, 1.865, 14.12], [5.387, 5.254, 17.765], [5.194, 7.056, 19.604], [10.039, 8.82, 17.448], [1.226, 8.767, 21.394], [2.439, 6.945, 15.156], [1.224, 5.269, 21.399], [10.339, 5.158, 14.872], [5.23, 3.382, 19.58], [2.698, 1.77, 22.778], [6.316, -0.058, 17.813], [9.24, 3.518, 23.155], [9.201, 1.774, 21.19], [7.978, 6.802, 18.875], [10.31, 0.089, 19.491], [3.954, 1.776, 21.194], [7.083, 6.382, 16.078], [10.611, 3.519, 21.683], [3.68, 1.91, 19.09], [7.739, 2.766, 11.22], [6.521, 5.041, 14.55], [9.007, 1.796, 19.056], [6.476, 8.768, 21.391], [6.188, 0.546, 15.754], [10.256, 7.111, 14.924], [3.952, 8.767, 21.197], [3.989, 3.518, 23.152], [9.198, 5.268, 21.198], [2.697, 5.267, 22.783], [3.74, 8.587, 19.054], [8.037, 3.874, 18.803], [8.934, 8.698, 19.04], [2.697, 8.767, 22.781], [0.765, -0.017, 17.564], [9.24, 0.021, 23.145], [9.238, 7.018, 23.156], [7.946, 8.767, 22.779], [10.413, 7.058, 19.567], [10.614, 0.019, 21.678], [6.799, 3.517, 23.204], [3.948, 5.268, 21.196], [7.948, 1.77, 22.775], [3.988, 7.018, 23.151], [5.364, 0.019, 21.68], [6.801, 0.02, 23.204], [1.548, 3.517, 23.21], [3.935, 5.303, 19.144], [7.946, 5.267, 22.781], [1.869, 4.408, 15.196], [6.35, 3.487, 17.889], [1.551, 0.02, 23.204], [1.548, 7.021, 23.214], [6.798, 7.019, 23.207], [2.805, 3.741, 18.802], [0.769, 9.802, 13.084], [4.841, 0.057, 19.414], [5.36, 3.518, 21.679], [9.2, 8.765, 21.196], [10.408, 3.478, 19.538], [2.807, 6.773, 18.63], [1.226, 1.77, 21.391], [5.361, 7.016, 21.68], [4.587, 5.267, 15.197], [6.36, 7.11, 17.719], [7.43, 1.723, 17.739], [0.837, 10.242, 15.607], [7.754, -0.085, 19.316], [5.016, 8.702, 17.544], [2.183, 9.206, 18.124], [4.395, 9.589, 11.996], [1.186, 7.291, 17.127], [2.388, 2.63, 13.385], [8.968, -0.015, 14.321], [8.482, 2.023, 15.506], [10.018, 1.707, 17.319], [2.167, 1.356, 18.067], [8.33, 8.199, 15.245], [1.231, 3.301, 17.305], [8.623, 4.244, 14.942], [1.27, 7.902, 13.591], [7.742, 10.424, 12.61], [9.936, 7.37, 11.915], [7.489, 8.853, 17.358]]}, "run_times": ["melt and quench of 2 cells with the learned potential PET-MAD, 64 runs (161 atoms): 2,178 to 7,550 s each on 4 vCPUs (AMD EPYC, Intel Xeon).", "r²SCAN relaxation, 127 runs (161 atoms): 115 to 838 s each on 16 vCPUs (AMD EPYC, Intel Xeon).", "HSE06 single point, 4 runs (161 atoms): 594 to 730 s each on 16 vCPUs (AMD EPYC)."]}